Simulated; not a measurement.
{"formula": "La2In", "space_group": "Pnma", "property": "orbital make-up of the electronic states", "method": {"name": "r²SCAN, with Löwdin's projections of the states", "program": "our DFT code", "known_error": "In our tests on 61 crystals, our DFT code and VASP agreed within 0.05 eV on a centre and 1 point on a share nine times in ten, but another choice of orbitals often changes a share by 10 to 60% of itself, and typically moves a centre by 0.1 eV, or by 0.3 for an early metal's d and 0.7 for a metal's p."}, "notes": ["Our DFT code projects the states on free atoms' orbitals, made orthogonal by Löwdin's method, and our own script averages over energy, so counts and shares are approximate.", "A shell's centre is the mean energy of the middle 80% of its filled states, over all its element's atoms, and its marks are the means around their 10% and 90% points. Its count includes its share of the bonds, so a formally empty shell has one too.", "Energies are from the Fermi level, and states are counted down to −12 eV, or −17 for La 5d, In 5s and In 5p. A shell may have gaps between its marks, so its centre is a mean and needn't be a level. Weight in a distant band can pull a mark far out, and the centre too.", "Densities of states are of both spins, and are converged to about 5%, except beside narrow peaks and in dips. Those at the Fermi level are averaged over about 0.1 eV, so beside a steep edge they take in its tail.", "The rest of the states lies in shells that aren't named, such as most elements' outer s, or in no orbital, as between the atoms. Most metals' empty p shells aren't projected on, so their neighbours' counts and shares take in part of that weight.", "The d shell of La is wide enough to take in part of the neighbours' states, so its weight in the filled states and at the Fermi level can be too high.", "The f shell of La is empty in the free atom, so its count is mixed in from other states, and its weight in the filled states and at the Fermi level depends much on the projection.", "These states are calculated without spin–orbit coupling, which would split In 5p."], "caution": "The crystal's structure or ground state is in some doubt; see the notes after the results.", "structure": {"cell": {"a": 7.1, "b": 5.592, "c": 10.052}, "sites": [["La", "4c", 0.0027, 0.25, 0.2135], ["La", "4c", 0.2234, 0.25, 0.5818], ["In", "4c", 0.2384, 0.25, 0.908]], "relaxed_in": "r²SCAN", "starting_structure": "a calculated one from the Alexandria database"}, "values": {"filled_shells": {"La 5d": {"electrons_per_atom": 2.2, "centre_eV": -1.26, "lower_mark_eV": -4.0, "upper_mark_eV": -0.2}, "La 4f": {"electrons_per_atom": 0.1, "centre_eV": -0.79, "lower_mark_eV": -2.5, "upper_mark_eV": -0.1}, "In 5s": {"electrons_per_atom": 1.2, "centre_eV": -5.24, "lower_mark_eV": -5.6, "upper_mark_eV": -4.4}, "In 5p": {"electrons_per_atom": 2.2, "centre_eV": -1.25, "lower_mark_eV": -2.1, "upper_mark_eV": -0.4}}, "states_at_the_fermi_level_per_eV_per_atom": 0.98, "mean_states_per_eV_per_atom_in_ranges_from_the_fermi_level": {"−1.5 to 0 eV": 1.06, "−0.3 to 0 eV": 0.95, "0 to 0.3 eV": 0.97, "0 to 1.5 eV": 1.34}, "shares_at_the_fermi_level_percent": {"La 5d": 75, "In 5p": 12, "La 4f": 7, "In 5s": 1, "the rest": 6}, "states_at_the_fermi_level_per_eV_per_atom_of_its_element": {"La 5d": 1.1, "La 4f": 0.1, "In 5s": 0.022, "In 5p": 0.35}}, "ground_state": {"method": "r²SCAN", "program": "our DFT code", "energy_above_hull_meV_per_atom": 4, "magnetic_order": "ferromagnetic", "kind_of_order_is_decided_in_this_method": false}, "notes_on_the_results": {"notes": ["Within 1.5 eV of the Fermi level the density of states, per eV and atom and averaged over about 0.1 eV, is highest (2.55) at the upper end of that range. Within 1.5 eV of the Fermi level it is lowest (0.81) at −0.40 eV.", "The remaining notes are on the crystal's structure and ground state.", "The magnetic order is undecided, since the lowest states are too close to rank with confidence. DFT often gives a metal weak moments that the real one lacks, so this one's may not be real."]}, "run_times": {"this_property": ["Our DFT code, r²SCAN single point with density of states, 2 runs (12 atoms, 140 k-points, 840-point k-mesh for the density of states, spin-polarised): 2.5 min each on 16 vCPUs (AMD EPYC)."]}}